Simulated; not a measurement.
{"formula": "MnRh5S8", "space_group": "F-43m", "property": "refractive index and optical absorption", "method": {"name": "r²SCAN by independent particles, moved to HSE06's gap, without excitons, local fields, phonons or spin–orbit coupling", "program": "dft", "known_error": "We have no test on magnets, and in our tests on 54 other crystals with direct gaps over 1.2 eV, it missed the refractive index measured below the gap by 3% on average."}, "notes": ["The onsets share the error of HSE06's gap. In our tests on 44 magnetic insulators of 3d metals, HSE06 missed the measured gap, mostly an edge of absorption, by 0.7 eV on average, and was usually too wide.", "The remaining notes are on the crystal's structure and ground state.", "r²SCAN can choose the wrong magnetic order, or give one to a crystal that really has none."], "caution": "Some of these results are doubtful; see the notes after them.", "values": {"refractive_index_at_long_wavelengths": 4.5, "electronic_permittivity": 20.3, "refractive_index_at_589_nm": 3.08, "abbe_number": null, "onset_of_direct_absorption_at_1_per_μm_eV": 1.11, "onset_above_band_gap_eV": 0.15, "onset_of_direct_absorption_at_10_per_μm_eV": 1.21, "direct_absorption_at_589_nm_per_μm": 47, "efficiency_of_an_ideal_solar_cell_0.5_μm_thick_by_direct_absorption_percent": 26.8}, "structure": {"cell": {"a": 9.928}, "sites": [["Mn", "4a", 0, 0, 0], ["Rh", "4c", 0.25, 0.25, 0.25], ["Rh", "16e", 0.6245, 0.6245, 0.6245], ["S", "16e", 0.3861, 0.3861, 0.3861], ["S", "16e", 0.8634, 0.8634, 0.8634]], "relaxed_in": "r²SCAN", "starting_structure": "a calculated one from the Alexandria database"}, "ground_state": {"method": "r²SCAN", "program": "dft", "energy_above_hull_meV_per_atom": 53, "magnetic_order": "ferrimagnetic"}, "notes_on_the_results": {"notes": ["Every transition is moved up by 0.74 eV, which makes the least direct gap 1.11 eV, as in HSE06. The band gap in HSE06 is 0.95 eV, and without a phonon or the flip of a spin nothing is absorbed between the two.", "The transition across r²SCAN's least direct gap, at X, is weak: its Kane energy 2|p|²/m is 0.76 eV, as a mean over polarisations. The first transition at that point whose mean Kane energy is 1 eV or more lies 0.21 eV higher.", "Up to 8 eV, the mean ε₂, smoothed by 0.1 eV, has peaks of 34 at 1.4 eV, 15 at 3.1 eV and 6.3 at 6.9 eV.", "Light of 589 nm lies above the direct gap, so the index there is the real part of a complex one, which we haven't tested and which can change fast with the wavelength. The index doesn't rise from 656 nm to 486, where it is 4.12 and 3.64, so it has no Abbe number.", "Sunlight (AM1.5G) offers 50.8 mA/cm² above the band gap of 0.95 eV, of which a film 500 nm thick on a mirror, with no reflection at its front, absorbs 44.0 by direct transitions. With only the radiative loss of a perfect absorber with that gap, a film's efficiency would be 26.8%. That is as uncertain as the absorption near the edge.", "The shift exceeds the gap that it corrects, so the strength of the absorption near the edge is uncertain. Where that absorption is strong, the index is uncertain too, even at long wavelengths. In a magnet one shift for all transitions is crude, and those within an ion's own shell, which colour many such crystals, are missing.", "HSE06 can hold up moments and open a false gap in a compound of a 4d or 5d metal that is really a metal, as many ruthenates and molybdates are.", "The remaining notes are on the crystal's structure and ground state.", "Calculated moments can open a gap as narrow as this crystal's in one that is really a metal, as r²SCAN's do in TaSe₂, though a real gap may also be wider.", "The ground state leaves out spin–orbit coupling, which is strong on Rh, and can change or remove the moments, and with them the order and any gap."]}, "run_times": {"this_property": ["HSE06 single point with band energies, 2 runs (14 atoms, 3×3×3 k-mesh, bands at 4 k-points, spin-polarised): 38 to 56 s each on 16 vCPUs (AMD EPYC).", "PBEsol+U single point, 2 runs (14 atoms, 2×2×2 k-mesh, spin-polarised): 6 to 7 s each on 4 vCPUs (AMD EPYC).", "PBEsol+U search for the lowest filling of the orbitals (14 atoms, 2×2×2 k-mesh, spin-polarised, light settings): 5 s on 4 vCPUs (AMD EPYC).", "r²SCAN single point with independent-particle optics (14 atoms, 6×6×6 k-mesh, 155 bands, k·p interpolation between the k-points, spin-polarised): 1.7 min on 4 vCPUs (AMD EPYC).", "r²SCAN single point with independent-particle optics (14 atoms, 6×6×6 k-mesh, 1 k-point for the optics, 48 empty bands, spin-polarised): 89 s on 4 vCPUs (AMD EPYC).", "Together these used 39 vCPU-minutes."]}}